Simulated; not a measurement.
{"property": "adsorption energy beyond DFT", "adsorbate": "AlMe3", "adsorbate_name": "trimethylaluminium", "adsorbate_formula": "C3H9Al", "surface": "bare Mo(110)", "series": ["Adsorption of the methylaluminium chlorides on bare Mo(110), changing the number of Cl", "Adsorption of compounds of Al on bare Mo(110), changing the ligands", "Adsorption of the compounds MMe3 on bare Mo(110), changing the central atom M", "Adsorption of AlMe3 on the close-packed faces of bare metals, changing the metal", "Adsorption of AlMe3 on the metals, nitrides and oxides that meet in selective deposition, changing the surface"], "definition": "The energy of the slab with one adsorbate, less those of the relaxed clean slab and the free adsorbate, so that a negative one means binding. It has no zero-point, thermal or spin–orbit term.", "slab": "The slab was cut from the bulk crystal, with 4 atomic layers. The lowest 2 are held at the bulk's places. Its cell has 64 Mo, and one adsorbate on one side, which is 0.89 per nm².", "structures": "A value beyond DFT is from single points on r²SCAN+rVV10's lattice and structures, and not at its own minimum. The structure with the adsorbate is the lowest found in which it stays whole, from poses that learned potentials proposed. Its Al is bonded to 3 Mo of the surface; 3 of its C are each bonded to 1 Mo of the surface.", "methods": {"RPA": "Exact exchange and the RPA's correlation on PBEsol's orbitals, with PAW, cutoffs of 570 eV for the orbitals and 200 eV for the response, and the DFT code's own corrections for that cutoff and for the mesh. It takes the whole slab, without spin, in a cell 22 Å high, with a shifted 2×2 mesh, and the free adsorbate in a box. The slab has Fermi–Dirac smearing of 0.1 eV.", "the functionals": "Plane-wave PAW DFT, with a dipole correction and Gaussian smearing of 0.2 eV, extrapolated to none. r²SCAN+rVV10 relaxed the slabs at a cutoff of 570 eV with a Γ-centred 3×3 mesh. rev-vdW-DF2 and vdW-DF2 each relaxed the lowest structure and its references again, with no search of its own (so a looser form may be lower in it) and with the slab scaled to its own lattice, at 510 eV (570 for vdW-DF2). The free adsorbate is in a box, at Γ with 0.01 eV of smearing, relaxed from a conformer that the learned potential OrbMol chose. The DFT code's cutoffs are the middle of a smooth edge, and its single points have its search for lower electronic states. The slab's runs have no spin."}, "known_errors": {"beyond DFT": "This sort of face and adsorbate is unchecked against measurements. Against 16 measured energies of NH₃ and small organic molecules on Cu, Ag, Au and Pt, RPA erred by 0.12 eV (18%) on average, and missed our marks for changes between like cases; r²SCAN+rVV10 erred by 0.22 eV (31%) in the same cases. In tests of convergence alone, a finer mesh or a higher response cutoff moved the RPA by 0.01 eV (1%) on average.", "the functionals": "Against 16 measured energies of NH₃ and small organic molecules on Cu, Ag, Au and Pt, r²SCAN+rVV10 failed our check. It missed them by 0.22 eV on average (31% of their mean), always binding too strongly, and changes between like cases by 0.22 eV (42%). The other methods' errors in the energies were 11% in rev-vdW-DF2, 34% in vdW-DF2 and 55% in RPBE (4 cases). None of those adsorbates had Al. Against the RPA on its own structures, on Cu, Ru, Mo and TiN, r²SCAN+rVV10 bound molecules more strongly by 0.42 eV on average (44%, in 38 cases), and atoms and radicals by 0.45 eV (12%, in 17). rev-vdW-DF2 did so by 21% and 13%. In 70 random cases, two searches that were at least as thorough as this one differed by over 0.05 eV in five (by up to 1.2 eV, or about 50%), and in a sixth only one of them found a minimum with the molecule whole. So a lower structure is missed in a few per cent or more. In 25 cases, 1.3 to 2 times the area moved the energy by 0.02 eV on average (1%), and 0.19 at most. On ten metallic faces two more held layers moved CO's and O's energies by 0.06 eV on average (2%), and by 0.13 at most."}, "notes": ["The energies count from a single molecule, but its vapour can be largely dimers or larger clusters, from which it would bind less strongly.", "In r²SCAN+rVV10 the search also met a lower product of a reaction, so the whole adsorbate is at best metastable."], "adsorption_energy_eV": {"RPA": -1.56, "r²SCAN+rVV10": -2.15, "rev-vdW-DF2": -1.86, "vdW-DF2": -0.84}, "agreement": "All the methods agree on the sign.", "structure": {"about": "In Å, from the slab's nearest atom, with z along the outward normal.", "cell_ang": [[10.891, 0.0, 0.0], [-3.63, 10.268, 0.0], [0.0, 0.0, 28.0]], "adsorbate": ["Al -1.38 0.98 2.10", "C -3.12 0.12 2.61", "H -2.87 -0.68 3.31", "H -3.84 -0.39 1.92", "H -3.72 0.88 3.11", "C -1.15 2.90 2.61", "H -2.07 3.22 3.11", "H -0.91 3.75 1.92", "H -0.31 2.93 3.32", "C 0.22 -0.16 2.55", "H -0.15 -1.00 3.15", "H 0.94 -0.67 1.84", "H 0.89 0.46 3.15"], "nearest_atoms_of_the_slab": ["Mo 0.00 0.00 0.00", "Mo -0.93 2.64 -0.01", "Mo -2.80 -0.01 -0.01", "Mo -5.52 0.03 -0.11", "Mo -1.87 5.19 -0.11", "Mo 0.88 -2.57 -0.12", "Mo 2.71 0.03 -0.12", "Mo 0.88 5.17 -0.11", "Mo -4.59 -2.55 -0.11", "Mo 1.80 2.61 -0.11", "Mo -1.86 -2.57 -0.11", "Mo -3.70 2.61 -0.13", "Mo 3.59 -2.54 -0.10"]}, "run_times": ["the RPA on PBEsol's orbitals, in the DFT code, 2 runs (64 to 77 atoms): 167 to 189 s each on one H200.", "the RPA on PBEsol's orbitals, for the free adsorbate, in the DFT code (13 atoms): 27 s on one H100."]}